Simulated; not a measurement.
{"series": "insertion in a surface bond, as the crystal changes (reaction: SiHSiH₃(g) + H* → SiH₂(SiH₃)*; face: (110); cover of the other sites: H)", "what_changes": "the crystal", "about": "These values are gathered from the members' own records, and the series may have further members that aren't given here. A pair of members is compared in the methods that have both. The methods disagree on it if two put it in opposite orders, each by more than any stated margin, and it's otherwise too close to tell if one is within that margin. Signs are counted likewise. A percentage is null where the mean size is within the margin. Agreement between methods doesn't show that they're right.", "quantities": [{"quantity": "the largest rise on the whole way from the reactants to the products, any desorption included, in eV", "methods_and_checks": ["Plane-wave PAW DFT on slabs in the DFT code, with no zero-point terms. A learned potential proposed the structures, r²SCAN+rVV10 converged them, and any other method is a single point on those. This sort of step hasn't been checked against measurements. Where 17 of our saddles' energies from the gas were set against experiments, mostly for small molecules on silicon and metals, r²SCAN+rVV10 was off by 0.38 eV on average (70% of their mean size), and too low in 16. On the same structures the error was 0.30 eV (55%) in rev-vdW-DF2, 0.28 eV (51%) in RPBE. RPBE has no dispersion term, so can put a state that dispersion binds, as it does a large adsorbed molecule, far too high. The methods' agreement is therefore also counted without it. A value “on a cluster” is a hybrid's on the slab, corrected to the named method on a cluster that is cut from it, and so isn't independent of that hybrid's."], "members": [{"member": "Ge, at a surface Ge atom", "note": "No saddle was found. Its own record lists a doubt.", "r²SCAN+rVV10": 0.0}, {"member": "Si, at a surface Si atom", "note": "No saddle was found. Its own record lists a doubt.", "r²SCAN+rVV10": 0.0}]}, {"quantity": "the reaction energy, in eV", "methods_and_checks": ["Plane-wave PAW DFT on slabs in the DFT code, with no zero-point terms. A learned potential proposed the structures, r²SCAN+rVV10 converged them, and any other method is a single point on those. This sort of step hasn't been checked against measurements. Where 17 of our saddles' energies from the gas were set against experiments, mostly for small molecules on silicon and metals, r²SCAN+rVV10 was off by 0.38 eV on average (70% of their mean size), and too low in 16. On the same structures the error was 0.30 eV (55%) in rev-vdW-DF2, 0.28 eV (51%) in RPBE. RPBE has no dispersion term, so can put a state that dispersion binds, as it does a large adsorbed molecule, far too high. The methods' agreement is therefore also counted without it. A value “on a cluster” is a hybrid's on the slab, corrected to the named method on a cluster that is cut from it, and so isn't independent of that hybrid's."], "members": [{"member": "Ge, at a surface Ge atom", "note": "Its own record lists a doubt.", "r²SCAN+rVV10": -3.1, "CCSD(T) on a cluster": -2.97, "HSE06-D3(BJ)": -3.23, "rev-vdW-DF2": -2.86, "RPBE": -2.33, "ωB97M-V": -2.89}, {"member": "Si, at a surface Si atom", "note": "Its own record lists a doubt.", "r²SCAN+rVV10": -2.9, "CCSD(T) on a cluster": -2.77, "HSE06-D3(BJ)": -3.04, "rev-vdW-DF2": -2.68, "RPBE": -2.11, "ωB97M-V": -2.69}], "agreement": {"margin": 0.03, "all methods but CCSD(T) on a cluster and RPBE": {"on_each_member's_sign": {"agree": 2, "disagree": 0}, "on_each_pair's_order": {"agree": 1, "disagree": 0}}, "all methods": {"on_each_member's_sign": {"agree": 2, "disagree": 0}, "on_each_pair's_order": {"agree": 1, "disagree": 0}}, "HSE06-D3(BJ) against r²SCAN+rVV10": {"on_each_member's_sign": {"agree": 2, "disagree": 0}, "on_each_pair's_order": {"agree": 1, "disagree": 0}, "mean_difference": -0.135, "mean_absolute_difference_as_percent_of_the_mean_size": 4.5, "mean_absolute_difference_in_changes_between_members_as_percent_of_their_mean_size": 5.0}, "rev-vdW-DF2 against r²SCAN+rVV10": {"on_each_member's_sign": {"agree": 2, "disagree": 0}, "on_each_pair's_order": {"agree": 1, "disagree": 0}, "mean_difference": 0.23, "mean_absolute_difference_as_percent_of_the_mean_size": 7.7, "mean_absolute_difference_in_changes_between_members_as_percent_of_their_mean_size": 10.0}, "ωB97M-V against r²SCAN+rVV10": {"on_each_member's_sign": {"agree": 2, "disagree": 0}, "on_each_pair's_order": {"agree": 1, "disagree": 0}, "mean_difference": 0.21, "mean_absolute_difference_as_percent_of_the_mean_size": 7.0, "mean_absolute_difference_in_changes_between_members_as_percent_of_their_mean_size": 0.0}, "CCSD(T) on a cluster against r²SCAN+rVV10": {"on_each_member's_sign": {"agree": 2, "disagree": 0}, "on_each_pair's_order": {"agree": 1, "disagree": 0}, "mean_difference": 0.13, "mean_absolute_difference_as_percent_of_the_mean_size": 4.3, "mean_absolute_difference_in_changes_between_members_as_percent_of_their_mean_size": 0.0}, "RPBE against r²SCAN+rVV10": {"on_each_member's_sign": {"agree": 2, "disagree": 0}, "on_each_pair's_order": {"agree": 1, "disagree": 0}, "mean_difference": 0.78, "mean_absolute_difference_as_percent_of_the_mean_size": 26.0, "mean_absolute_difference_in_changes_between_members_as_percent_of_their_mean_size": 10.0}}}]}